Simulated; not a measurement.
{"formula": "MgZrSn", "space_group": "Pnma", "property": "Mössbauer parameters", "of": {"nucleus": "119Sn"}, "method": {"name": "r²SCAN", "program": "dft", "known_error": "In our tests its isomer shifts missed 27 measured ones by 0.12 mm/s on average, and its splittings were typically a quarter off, and too large for tin(II)."}, "notes": ["The parameters are for atoms at rest. Velocities are for the γ ray of 23.87 keV. The splitting has the sign of eQVzz, for the excited level's tabulated quadrupole moment Q of −132 mb (Stone, IAEA, INDC(NDS)-0833, 2021).", "The isomer shift is against CaSnO₃ or SnO₂, from the density at the nucleus by a straight line that is fitted to the measured shifts of 27 sites. How well it ranks similar crystals hasn't been tested.", "Spin–orbit coupling is left out, which can move the gradients at and beside Sn. In our tests it moved some heavy elements' by next to nothing, and Bi's in Bi₂Se₃ by over half."], "structure": {"cell": {"a": 7.217, "b": 4.163, "c": 8.803}, "sites": [["Mg", "4c", 0.1483, 0.25, 0.0608], ["Zr", "4c", 0.034, 0.25, 0.6605], ["Sn", "4c", 0.261, 0.25, 0.3606]], "relaxed_in": "r²SCAN", "starting_structure": "a calculated one from the Alexandria database"}, "values": {"sites": {"Sn": {"isomer_shift_mm_per_s": 1.7, "quadrupole_splitting_mm_per_s": -0.79, "Vzz_1e21_V_per_m2": 9.37, "asymmetry": 0.27, "Vzz_axis": "at 16° to its shortest bond (to Mg)"}}}, "ground_state": {"method": "r²SCAN", "program": "dft", "energy_above_hull_meV_per_atom": 67, "magnetic_order": "none"}, "notes_on_the_results": {"notes": ["By Löwdin's projections, Sn's valence shell holds 1.47 s and 3.73 p electrons, of which the p orbital along the axis of Vzz holds 1.25 electrons, and the two across it 1.24 each on average. These counts move charge from anions to cations, so they compare only between sites with like neighbours, and to about 0.03 electron. In our tests an imbalance of under 0.2 electron followed the gradient poorly. In a few test crystals an s electron was worth about +3.6 mm/s of shift, and a p electron −0.4."]}, "run_times": {"this_property": ["r²SCAN single point with electric field gradients (12 atoms, 756 k-points): 9 s on 16 vCPUs (AMD EPYC).", "r²SCAN single point with electric field gradients (12 atoms, 320 k-points): 66 s on 4 vCPUs (Intel Xeon).", "r²SCAN single point (12 atoms, 320 k-points): 87 s on 4 vCPUs (Intel Xeon).", "Together these used 13 vCPU-minutes."]}}